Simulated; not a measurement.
{"formula": "Zr6Sn2O", "space_group": "P4/mnc", "property": "Mössbauer parameters", "of": {"nucleus": "119Sn"}, "method": {"name": "r²SCAN", "program": "dft", "known_error": "In our tests its isomer shifts missed 27 measured ones by 0.12 mm/s on average, and its splittings were typically a quarter off, and too large for tin(II)."}, "notes": ["The parameters are for atoms at rest. Velocities are for the γ ray of 23.87 keV. The splitting has the sign of eQVzz, for the excited level's tabulated quadrupole moment Q of −132 mb (Stone, IAEA, INDC(NDS)-0833, 2021).", "The isomer shift is against CaSnO₃ or SnO₂, from the density at the nucleus by a straight line that is fitted to the measured shifts of 27 sites. How well it ranks similar crystals hasn't been tested.", "Spin–orbit coupling is left out, which can move the gradients at and beside Sn. In our tests it moved some heavy elements' by next to nothing, and Bi's in Bi₂Se₃ by over half.", "Where the asymmetry is near 1, the signs and Vzz's axis say little."], "structure": {"cell": {"a": 6.134, "c": 9.603}, "sites": [["Zr", "4e", 0, 0, 0.249], ["Zr", "8h", 0.2241, 0.2894, 0], ["Sn", "4d", 0, 0.5, 0.25], ["O", "2a", 0, 0, 0]], "relaxed_in": "r²SCAN", "starting_structure": "a calculated one from the Alexandria database"}, "values": {"sites": {"Sn": {"isomer_shift_mm_per_s": 1.53, "quadrupole_splitting_mm_per_s": 0.66, "Vzz_1e21_V_per_m2": -7.12, "asymmetry": 0.88, "Vzz_axis": "at right angles to c"}}}, "ground_state": {"method": "r²SCAN", "program": "dft", "energy_above_hull_meV_per_atom": 120, "magnetic_order": "none"}, "notes_on_the_results": {"notes": ["By Löwdin's projections, Sn's valence shell holds 1.30 s and 3.18 p electrons, of which the p orbital along the axis of Vzz holds 1.09 electrons, and the two across it 1.05 each on average. These counts move charge from anions to cations, so they compare only between sites with like neighbours, and to about 0.03 electron. In our tests an imbalance of under 0.2 electron followed the gradient poorly. In a few test crystals an s electron was worth about +3.6 mm/s of shift, and a p electron −0.4."]}, "run_times": {"this_property": ["r²SCAN single point with electric field gradients, 2 runs (18 atoms): 12 s (256 k-points) and 14 s (512 k-points) on 16 vCPUs (AMD EPYC).", "r²SCAN single point (18 atoms, 256 k-points): 17 s on 16 vCPUs (AMD EPYC).", "Together these used 11 vCPU-minutes."]}}